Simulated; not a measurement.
{"formula": "CsSnSbI6", "space_group": "P312", "property": "Mössbauer parameters", "of": {"nucleus": "119Sn"}, "method": {"name": "r²SCAN+rVV10", "program": "dft", "known_error": "In our tests its isomer shifts missed 27 measured ones by 0.12 mm/s on average, and its splittings were typically a quarter off, and too large for tin(II)."}, "notes": ["The parameters are for atoms at rest. Velocities are for the γ ray of 23.87 keV. The splitting has the sign of eQVzz, for the excited level's tabulated quadrupole moment Q of −132 mb (Stone, IAEA, INDC(NDS)-0833, 2021).", "The isomer shift is against CaSnO₃ or SnO₂, from the density at the nucleus by a straight line that is fitted to the measured shifts of 27 sites. How well it ranks similar crystals hasn't been tested.", "Spin–orbit coupling is left out, which can move the gradients at and beside Sn, Sb and I. In our tests it moved some heavy elements' by next to nothing, and Bi's in Bi₂Se₃ by over half.", "The remaining notes are on the crystal's structure and ground state.", "The gap of a halide in r²SCAN+rVV10 is typically 25 to 35% too narrow, by our tests.", "With spin–orbit coupling a gap in r²SCAN+rVV10 is usually too narrow, so it needn't be nearer the real one than the gap without."], "structure": {"cell": {"a": 8.015, "c": 7.981}, "sites": [["Cs", "1a", 0, 0, 0], ["Sn", "1d", "1/3", "2/3", 0.5], ["Sb", "1f", "2/3", "1/3", 0.5], ["I", "6l", 0.3876, 0.0128, 0.7299]], "relaxed_in": "r²SCAN+rVV10", "starting_structure": "a calculated one from the Alexandria database"}, "values": {"sites": {"Sn": {"isomer_shift_mm_per_s": 4.08, "quadrupole_splitting_mm_per_s": 0.04, "Vzz_1e21_V_per_m2": -0.54, "asymmetry": 0, "Vzz_axis": "along c"}}}, "ground_state": {"method": "r²SCAN+rVV10", "program": "dft", "energy_above_hull_meV_per_atom": 70, "magnetic_order": "none"}, "notes_on_the_results": {"notes": ["By Löwdin's projections, Sn's valence shell holds 1.97 s and 1.66 p electrons, of which the p orbital along the axis of Vzz holds 0.55 electrons, and the two across it 0.55 each on average. These counts move charge from anions to cations, so they compare only between sites with like neighbours, and to about 0.03 electron. In our tests an imbalance of under 0.2 electron followed the gradient poorly. In a few test crystals an s electron was worth about +3.6 mm/s of shift, and a p electron −0.4."]}, "run_times": {"this_property": ["r²SCAN+rVV10 single point with electric field gradients (9 atoms, 5×5×5 k-mesh): 49 s on 4 vCPUs (Intel Xeon).", "r²SCAN+rVV10 single point (9 atoms, 5×5×5 k-mesh): 70 s on 4 vCPUs (Intel Xeon).", "Together these used 7.9 vCPU-minutes."]}}